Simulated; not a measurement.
{"capacitor": "A film of polar (Pca2₁) Hf₀.₅Zr₀.₅O₂ (111), 6 cation planes thick, at the polar bulk's lattice, between Pt(111) electrodes, with Si in place of all the outermost cations at the top face", "model": "It's a periodic stack at 0 K, which starts as one domain with abrupt, coherent interfaces, though the search may move their outermost anions. One slab of the electrode joins the film's top to the next image's bottom, which shorts the capacitor. The cell's area is 45.3 Å², each plane has 4 of the film's cations, and the electrodes are strained onto it. The alloy is one ordered arrangement, with the same composition in every layer, so its gap can differ from a random alloy's. Unless a change is named, the film starts stoichiometric, with each face ending in a whole plane of O, one for each outermost cation. Its polar axis is at about 55° to its normal. Polarisation is counted from the cubic fluorite's, with every O kept between its two planes of cations.", "method": "Plane-wave PAW DFT in VASP 6.6.1 at 520 eV, with 4 irreducible k-points, Gaussian smearing of 0.15 eV and no spin. For each face the learned potential PET-MAD proposed structures, from a basin-hopping search of the registry and the outermost atoms' places, at one orientation of the electrode. Where it found several low ones, they were ranked by three DFT steps each, in a film of 4 cation planes whose middle was held as in the bulk. The whole stack's atoms and its third cell vector were then relaxed in r²SCAN+rVV10, with PET-MAD proposing the steps. Every other method is a single point on that structure. A barrier is the distance from the Fermi level to the film's band edge, extrapolated to its outermost cations along the straight line of the electrostatic potential at its middle's atoms, whose slope is the field. In a polar (001) fluorite that line is fitted with a tail from each face, which falls to 31% a plane, so its field is the one that the middle would have without the faces' distortions. r²SCAN+rVV10's edges are those of a crystal that repeats the film's middle, on a Γ-centred mesh and without spin–orbit coupling. Each other method's edges are those, moved by its difference from r²SCAN+rVV10 in the bulk. r²SCAN+rVV10, PBEsol, LDA and RPBE, whose gaps are too small, are each self-consistent in the whole stack, as is TASK, whose gap is wider. The values with HSE06's edges keep r²SCAN+rVV10's potential and Fermi level in the stack. The polarisation is the Berry phase of the crystal that repeats the middle, and the displacement field adds the electrons' response to the film's field, by PBEsol's optical permittivity. A layer's offset is null where it lacks a fifth or more of the bulk's anions. A contact is a pair within 1.2 times the sum of its covalent radii, and isn't a bond where anions lie between two metals.", "known_errors": "These ideal interfaces miss our marks against measured ones, which are rough, oxidised and full of defects. Our 52 barriers with HSE06's edges are a mean of 0.6 eV (28%) off, counting three that we couldn't calculate as wholly wrong, and their changes between electrodes 0.47 eV (94%), with 71% of signs right. In GaN the Fermi level always came out too near the valence band, by up to 1.2 eV. In our own tests, HSE06 in the whole stack differed from its edges alone by a mean of 0.15 eV, and by up to 0.7 (25%). An electrode twice as thick moved two stacks' barriers by up to 0.07 eV (3%), and Quantum ESPRESSO matched VASP's PBEsol barriers to a mean of 0.01 eV (under 1%). The barriers' changes on switching also miss our mark. Eight are a mean of 0.7 eV (130%) from measured ones, which is worse than guessing no change. SrRuO₃'s screening length on BaTiO₃ is 2.1 and 3.4 times two measured ones. An electrode twice as thick moved two stacks' changes by 0.05 eV (14 and 10%). The four built-in voltages that we checked against measurements were a mean of 1.3 V (about 190%) off, and two had the wrong sign. These energies have no measured values to be checked against. Faces of nearly the same energy can have very different barriers, and the search can miss a lower one. Between HfO₂, Hf₀.₅Zr₀.₅O₂ and ZrO₂ on one electrode, beyond the usual shift between those films, 30% of the barriers differed by over 0.25 eV (14% of their mean), and the worst by 2.5 eV, which can reverse the change on switching. So such a difference may come from the face that was found, and not from the film or electrode.", "numerical_checks": {"polarised_upwards": "The relaxation took 9 DFT points, and left a largest force of 0.019 eV/Å. A single point with spin ended with no moment over 0.05 µB. A finer k-mesh moves PBEsol's barriers by up to 0.024 eV (0.6% of its gap), and the voltage across the film from -0.401 to -0.413 V (by 3%).", "polarised_downwards": "The relaxation took 6 DFT points, and left a largest force of 0.024 eV/Å. A single point with spin ended with no moment over 0.05 µB. A finer k-mesh moves PBEsol's barriers by up to 0.022 eV (0.5% of its gap), and the voltage across the film from 0.998 to 1.003 V (by 0%)."}, "doubts": ["Some of these results are doubtful; see the notes after them."], "the_film's_bulk": {"lattice": "stress-free", "atoms_in_its_cell": 12, "that_cell's_r²SCAN+rVV10_edges_A": [5.245, 5.035, 5.057], "angles_deg": [90.0, 90.0, 90.0], "gaps_eV": {"r²SCAN+rVV10": 4.59, "PBEsol": 4.03, "LDA": 3.97, "RPBE": 4.14, "TASK": 5.33, "HSE06": 5.75}, "the_polar_phase's_r²SCAN+rVV10_polarisation_across_the_film_uC_per_cm2": 31.9, "its_PBEsol_optical_permittivity": 5.31}, "the_electrodes": {"crystal": "fcc Pt", "face": "Pt(111)", "r²SCAN+rVV10_bulk_a_b_c_A": [3.935, 3.935, 3.935], "principal_strains_to_fit_the_film_percent": [-0.5, -3.1], "atomic_planes": 5, "atoms_in_its_first_plane": {"Pt": 7}}, "on_switching": {"about": "Each polarity has its own lowest interfaces, so these include any change in their bonding or registry, which a real electrode may not follow. The effective screening length is ε₀ times the barrier's change over the displacement field's, and is negative where that bonding outweighs the imperfect screening.", "the_bottom_electrode": {"electron_barrier_with_the_polarisation_pointing_away_less_towards_it_eV": {"r²SCAN+rVV10": -0.25, "PBEsol": -0.21, "LDA": -0.21, "RPBE": -0.23, "TASK": -0.28, "the_methods_agree_in_sign": "yes", "PBEsol_on_a_finer_k-mesh": -0.21}, "r²SCAN+rVV10_effective_screening_length_A": -0.056}, "the_top_electrode": {"electron_barrier_with_the_polarisation_pointing_away_less_towards_it_eV": {"r²SCAN+rVV10": 1.71, "PBEsol": 1.61, "LDA": 1.61, "RPBE": 1.63, "TASK": 1.87, "the_methods_agree_in_sign": "yes", "PBEsol_on_a_finer_k-mesh": 1.62}, "r²SCAN+rVV10_effective_screening_length_A": 0.383}, "built-in_voltage_as_the_top's_electron_barrier_less_the_bottom's_interpolated_to_no_displacement_field_V": {"r²SCAN+rVV10": 0.58, "PBEsol": 0.53, "LDA": 0.53, "RPBE": 0.56, "TASK": 0.66, "the_methods_agree_in_sign": "yes"}, "mean_of_the_two_electron_barriers_upwards_less_downwards_eV": {"r²SCAN+rVV10": -0.98, "PBEsol": -0.91, "LDA": -0.91, "RPBE": -0.93, "TASK": -1.07, "the_methods_agree_in_sign": "yes"}, "energy_polarised_upwards_less_downwards_J_per_m2": {"r²SCAN+rVV10": 0.65, "PBEsol": 0.65, "LDA": 0.64, "RPBE": 0.77, "the_methods_agree_in_sign": "yes", "PBEsol_on_a_finer_k-mesh": 0.57}, "r²SCAN+rVV10_voltage_on_the_top_electrode_that_would_make_both_equally_stable_to_first_order_V": -1.65}, "what_the_change_does": {"about": "These are against the same capacitor with no change. The changed face was searched afresh, so they include any change in its reconstruction or registry, which can outweigh a small change's own effect.", "without_the_change": "It stays polar, with 100% of the bulk's polarisation across its middle.", "polarised_upwards": {"outcome": "It stays polar, with 86% of the bulk's polarisation across its middle.", "shift_of_the_top's_electron_barrier_eV": {"r²SCAN+rVV10": -0.58, "PBEsol": -0.56, "LDA": -0.56, "RPBE": -0.56, "TASK": -0.59, "the_methods_agree_in_sign": "yes"}}, "polarised_downwards": {"outcome": "It stays polar, with 52% of the bulk's polarisation across its middle, though at a face it became distorted.", "shift_of_the_top's_electron_barrier_eV": {"r²SCAN+rVV10": 1.14, "PBEsol": 1.06, "LDA": 1.05, "RPBE": 1.09, "TASK": 1.27, "the_methods_agree_in_sign": "yes"}}}, "polarised_upwards": {"outcome": "It stays polar, with 86% of the bulk's polarisation across its middle.", "between_the_outermost_cation_planes_A": 15.05, "barriers_at_the_bottom_and_top_eV": {"HSE06's edges on r²SCAN+rVV10's line-up": {"for_electrons": [2.64, 2.25], "for_holes": [3.05, 3.44]}, "r²SCAN+rVV10": {"for_electrons": [2.22, 1.83], "for_holes": [2.31, 2.71]}, "PBEsol": {"for_electrons": [1.94, 1.54], "for_holes": [2.02, 2.42]}, "LDA": {"for_electrons": [1.89, 1.48], "for_holes": [2.03, 2.43]}, "RPBE": {"for_electrons": [1.99, 1.61], "for_holes": [2.09, 2.47]}, "TASK": {"for_electrons": [2.67, 2.26], "for_holes": [2.6, 3.0]}, "PBEsol_on_a_finer_k-mesh": {"for_electrons": [1.97, 1.55], "for_holes": [2.0, 2.41]}}, "upward_field_in_the_film_MV_per_cm": {"r²SCAN+rVV10": -2.6, "PBEsol": -2.7, "LDA": -2.7, "RPBE": -2.5, "TASK": -2.7}, "r²SCAN+rVV10_in_the_middle": {"upward_polarisation_of_its_structure_at_no_field_uC_per_cm2": 27.6, "upward_displacement_field_uC_per_cm2": 26.4, "strain_across_the_film_percent": 0.1}, "r²SCAN+rVV10_cation_planes_from_the_bottom": {"height_A": [0.0, 2.95, 5.9, 8.86, 11.81, 15.05], "cations'_offset_above_their_layer's_anions_A": [0.1, 0.15, 0.14, 0.15, 0.16, 0.18], "that_offset_in_the_bulk_A": [0.17, 0.17, 0.17, 0.17, 0.17, 0.17], "states_at_the_Fermi_level_per_eV_and_cation": [0.033, 0.0018, 0.0001, 6.9e-05, 0.0013, 0.011], "cations'_mean_Bader_charge_e": [2.62, 2.67, 2.67, 2.67, 2.66, 3.08]}, "r²SCAN+rVV10_interfaces": {"bottom": {"outermost_cations_to_the_electrode's_first_plane_A": 3.0, "that_plane's_buckling_A": 0.11, "outermost_non-metals'_heights_beyond_those_cations_A": {"O": [0.5, 0.74, 0.89, 1.05]}, "contacts_from_the_film_to_the_electrode": [{"pair": "O–Pt", "per_nm2": 6.6, "shortest_and_mean_A": [2.01, 2.14]}, {"pair": "Zr–Pt", "per_nm2": 8.8, "shortest_and_mean_A": [2.99, 3.31]}, {"pair": "Hf–Pt", "per_nm2": 13.3, "shortest_and_mean_A": [3.09, 3.46]}], "Bader_charge_of_the_electrode's_nearer_half_e_per_nm2": 0.17, "outermost_non-metals'_mean_Bader_charges_e": {"O": -1.21}, "search": "Of 192 structures relaxed on PET-MAD, no other was distinct and low enough to try in DFT."}, "top": {"outermost_cations_to_the_electrode's_first_plane_A": 2.7, "that_plane's_buckling_A": 0.4, "outermost_non-metals'_heights_beyond_those_cations_A": {"O": [-0.53, 0.3, 0.56, 1.08]}, "contacts_from_the_film_to_the_electrode": [{"pair": "O–Pt", "per_nm2": 6.6, "shortest_and_mean_A": [2.1, 2.14]}, {"pair": "Si–Pt", "per_nm2": 4.4, "shortest_and_mean_A": [2.26, 2.27]}], "the_film_is_reconstructed_here": "Its outermost cations lie up to 2.1 Å from the bulk's sites, and its atoms under the outermost cations lie up to 1.6 Å from the bulk's sites.", "Bader_charge_of_the_electrode's_nearer_half_e_per_nm2": -1.23, "outermost_non-metals'_mean_Bader_charges_e": {"O": -1.46}, "search": "PET-MAD relaxed 192 structures, and DFT tried 4. In J/m² over the chosen one they had 0.04, 0.00, 0.23, 0.09 in r²SCAN+rVV10, roughly, and -0.15, 0.00, 0.01, 0.05 on PET-MAD."}}, "r²SCAN+rVV10_structure": {"formula": "O48Hf10Zr10Si4Pt35", "cell_A": [[-3.486, 6.227, 0.0], [-7.27, 0.0, 0.0], [1.329, -2.324, 30.357]], "only_these_atoms_are_printed": "those from 0.7 Å inside the outermost cations' planes to 3.7 Å outside", "atoms_x_y_z_A": "Pt -5.61 0.14 -3.06; Pt -4.48 5.45 -3.06; Pt -7.09 4.55 -3.05; Pt -7.65 1.88 -3.00; Pt -3.02 0.99 -2.96; Pt -5.02 2.80 -2.95; Pt -2.47 3.65 -2.95; O -7.18 4.45 -1.05; O -7.68 1.53 -0.89; O -2.63 4.12 -0.74; O -4.94 1.09 -0.50; O -4.81 5.23 -0.17; Hf -10.13 6.13 -0.15; Zr -4.49 3.11 -0.03; Zr -6.67 6.15 0.01; Hf -8.25 3.17 0.17; O -2.75 1.94 0.55; Si -9.65 5.30 14.47; O -8.56 4.11 14.52; O -6.17 6.02 14.57; Si -2.60 1.41 14.89; O -6.14 3.36 14.93; Si -5.33 4.76 15.27; O -1.04 1.73 15.35; Si -7.66 3.22 15.56; O -6.02 0.16 15.60; O -3.57 1.79 16.13; Pt -5.09 4.91 17.53; Pt -9.75 5.78 17.60; Pt -7.71 3.99 17.68; Pt -3.09 3.13 17.74; Pt -3.68 0.42 17.81; Pt -1.04 1.32 17.92; Pt -5.70 2.23 17.93"}}, "polarised_downwards": {"outcome": "It stays polar, with 52% of the bulk's polarisation across its middle, though at a face it became distorted.", "between_the_outermost_cation_planes_A": 15.06, "barriers_at_the_bottom_and_top_eV": {"HSE06's edges on r²SCAN+rVV10's line-up": {"for_electrons": [2.89, 3.96], "for_holes": [2.68, 1.61]}, "r²SCAN+rVV10": {"for_electrons": [2.47, 3.54], "for_holes": [1.94, 0.87]}, "PBEsol": {"for_electrons": [2.16, 3.15], "for_holes": [1.69, 0.69]}, "LDA": {"for_electrons": [2.1, 3.09], "for_holes": [1.69, 0.7]}, "RPBE": {"for_electrons": [2.22, 3.24], "for_holes": [1.74, 0.72]}, "TASK": {"for_electrons": [2.95, 4.13], "for_holes": [2.2, 1.01]}, "PBEsol_on_a_finer_k-mesh": {"for_electrons": [2.17, 3.18], "for_holes": [1.67, 0.67]}}, "upward_field_in_the_film_MV_per_cm": {"r²SCAN+rVV10": 7.1, "PBEsol": 6.6, "LDA": 6.6, "RPBE": 6.8, "TASK": 7.9}, "r²SCAN+rVV10_in_the_middle": {"upward_polarisation_of_its_structure_at_no_field_uC_per_cm2": -16.5, "upward_displacement_field_uC_per_cm2": -13.2, "strain_across_the_film_percent": 0.3}, "r²SCAN+rVV10_cation_planes_from_the_bottom": {"height_A": [0.0, 2.93, 5.89, 8.85, 11.82, 15.06], "cations'_offset_above_their_layer's_anions_A": [-0.16, -0.11, -0.11, -0.1, -0.1, -0.04], "that_offset_in_the_bulk_A": [-0.17, -0.17, -0.17, -0.17, -0.17, -0.17], "states_at_the_Fermi_level_per_eV_and_cation": [0.035, 0.0023, 0.0001, 3.5e-05, 0.0005, 0.0052], "nearest_phase_of_each_layer": ["polar downwards, but distorted", "polar downwards", "polar downwards", "polar downwards", "polar downwards", "distorted"], "cations'_mean_Bader_charge_e": [2.59, 2.67, 2.67, 2.68, 2.68, 3.17]}, "r²SCAN+rVV10_interfaces": {"bottom": {"outermost_cations_to_the_electrode's_first_plane_A": 2.81, "that_plane's_buckling_A": 0.27, "outermost_non-metals'_heights_beyond_those_cations_A": {"O": [-0.12, 0.64, 0.83, 0.86]}, "contacts_from_the_film_to_the_electrode": [{"pair": "O–Pt", "per_nm2": 6.6, "shortest_and_mean_A": [2.06, 2.13]}, {"pair": "Zr–Pt", "per_nm2": 13.3, "shortest_and_mean_A": [2.89, 3.29]}, {"pair": "Hf–Pt", "per_nm2": 13.3, "shortest_and_mean_A": [2.93, 3.33]}], "Bader_charge_of_the_electrode's_nearer_half_e_per_nm2": -1.21, "outermost_non-metals'_mean_Bader_charges_e": {"O": -1.23}, "search": "PET-MAD relaxed 192 structures, and DFT tried 3. In J/m² over the chosen one they had 0.00, 0.00, 0.25 in r²SCAN+rVV10, roughly, and -0.01, 0.00, 0.18 on PET-MAD."}, "top": {"outermost_cations_to_the_electrode's_first_plane_A": 3.2, "that_plane's_buckling_A": 0.11, "outermost_non-metals'_heights_beyond_those_cations_A": {"O": [0.19, 0.53, 0.99, 1.23]}, "contacts_from_the_film_to_the_electrode": [{"pair": "O–Pt", "per_nm2": 4.4, "shortest_and_mean_A": [2.05, 2.2]}, {"pair": "Si–Pt", "per_nm2": 2.2, "shortest_and_mean_A": [2.3, 2.3]}], "the_film_is_reconstructed_here": "Its outermost cations lie up to 1.9 Å from the bulk's sites, and its atoms under the outermost cations lie up to 1.4 Å from the bulk's sites.", "Bader_charge_of_the_electrode's_nearer_half_e_per_nm2": 0.19, "outermost_non-metals'_mean_Bader_charges_e": {"O": -1.51}, "search": "PET-MAD relaxed 192 structures, and DFT tried 3. In J/m² over the chosen one they had 0.00, 0.04, 0.17 in r²SCAN+rVV10, roughly, and 0.00, 0.08, 0.26 on PET-MAD."}}, "r²SCAN+rVV10_structure": {"formula": "O48Si4Hf10Zr10Pt35", "cell_A": [[-3.486, 6.227, 0.0], [-7.27, 0.0, 0.0], [-2.536, -3.756, 30.651]], "only_these_atoms_are_printed": "those from 0.7 Å inside the outermost cations' planes to 3.7 Å outside", "atoms_x_y_z_A": "Pt -5.40 3.21 -2.91; Pt -7.48 5.02 -2.88; Pt -8.03 2.34 -2.86; Pt -5.96 0.57 -2.86; Pt -2.79 4.11 -2.78; Pt -4.78 5.98 -2.77; Pt -3.37 1.48 -2.64; O -5.57 3.11 -0.86; O -7.64 4.89 -0.83; O -0.61 0.10 -0.64; Zr -9.55 5.21 -0.08; Zr -7.38 2.20 -0.04; Hf -5.74 5.11 -0.03; O -1.99 2.98 0.12; Hf -3.89 2.23 0.14; O -5.59 1.00 0.54; Si -5.96 0.13 14.70; O -5.30 1.61 14.94; O -6.03 4.16 15.00; O -8.37 5.26 15.24; Si -1.31 1.01 15.39; O -3.53 6.18 15.58; Si -6.93 5.08 15.95; O -2.69 0.34 16.04; O -8.21 2.32 16.28; Pt -7.04 4.56 18.19; Pt -7.62 1.90 18.20; Pt -5.01 2.80 18.24; Pt -2.42 3.66 18.28; Pt -5.59 0.10 18.28; Pt -3.01 1.00 18.29; Pt -4.39 5.45 18.30"}}, "notes_on_the_results": {"doubts": ["With the film polarised upwards, the bottom electrode's planes 1 and 2, counted from the film, slid over the next by up to 0.8 Å, out of its crystal's stacking.", "With the film polarised upwards, the top electrode's planes 1 and 2, counted from the film, slid over the next by up to 0.8 Å, out of its crystal's stacking.", "With the film polarised upwards, the potential in the film's middle strays 0.09 eV (rms) from a straight line, so its field and barriers are rough.", "With the film polarised downwards, the bottom electrode's planes 1 and 2, counted from the film, slid over the next by up to 0.7 Å, out of its crystal's stacking.", "With the film polarised downwards, the top electrode's planes 1 and 2, counted from the film, slid over the next by up to 0.7 Å, out of its crystal's stacking.", "With the film polarised downwards, the potential in the film's middle strays 0.09 eV (rms) from a straight line, so its field and barriers are rough.", "In the capacitor that it's compared with, the bottom electrode's planes 1 and 2, counted from the film, slid over the next by up to 0.7 Å, out of its crystal's stacking.", "In the capacitor that it's compared with, the top electrode's planes 1 and 2, counted from the film, slid over the next by up to 0.7 Å, out of its crystal's stacking.", "A finer k-mesh moves one of its differences of energy by 0.24 eV a cell (by 13%), as is shown beside it."]}, "run_times": ["r²SCAN+rVV10 relaxation of the film's bulk crystal in VASP (12 atoms): 830 s on 32 vCPUs (AMD EPYC).", "r²SCAN+rVV10, PBEsol, LDA, RPBE, TASK band edges of the film's bulk crystal in VASP (12 atoms): 117 s on 32 vCPUs (AMD EPYC).", "HSE06 band edges of the film's bulk crystal in VASP (12 atoms): 3,415 s on 32 vCPUs (AMD EPYC).", "r²SCAN+rVV10 Berry phases and PBEsol optical permittivity of the film's bulk crystal in VASP (12 atoms): 938 s on 32 vCPUs (AMD EPYC).", "r²SCAN+rVV10 relaxation of an electrode's bulk crystal in VASP (4 atoms): 309 s on 16 vCPUs (AMD EPYC).", "search for an interface's structure with the learned potential PET-MAD, 4 runs (71 atoms): 346 to 444 s each on 32 vCPUs (AMD EPYC, Intel Xeon).", "first relaxation of a capacitor with the learned potential PET-MAD, 13 runs (83 to 107 atoms): 16 to 38 s each on 8 vCPUs (AMD EPYC).", "r²SCAN+rVV10 relaxation of a capacitor in VASP, with steps from PET-MAD, 15 runs (83 to 107 atoms): 1,013 to 4,699 s each on 32 vCPUs (AMD EPYC, Intel Xeon).", "r²SCAN+rVV10 single point of a capacitor in VASP, with Bader charges by critic2, 3 runs (107 atoms): 837 to 1,024 s each on 32 vCPUs (AMD EPYC).", "PBEsol, LDA, RPBE single points of a capacitor in VASP, 3 runs (107 atoms): 1,053 to 1,374 s each on 32 vCPUs (AMD EPYC, Intel Xeon).", "PBEsol single point of a capacitor in VASP, 3 runs (107 atoms): 850 to 1,138 s each on 32 vCPUs (AMD EPYC, Intel Xeon).", "r²SCAN+rVV10 single point of a capacitor with spin in VASP, 3 runs (107 atoms): 1,945 to 2,291 s each on 32 vCPUs (AMD EPYC).", "TASK single point of a capacitor in VASP, 3 runs (107 atoms): 935 to 1,286 s each on 32 vCPUs (AMD EPYC, Intel Xeon).", "r²SCAN+rVV10 band edges and Berry phase of a crystal that repeats the film's middle in VASP, 3 runs (12 atoms): 78 to 92 s each on 32 vCPUs (AMD EPYC, Intel Xeon)."]}